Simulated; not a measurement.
{"formula": "BaAg2MgV2O8", "space_group": "P-3", "property": "point defect", "of": {"defect": "Ag vacancy"}, "method": {"name": "r²SCAN supercell at one k-point, searched from several starting structures in PBEsol, corrected for its size, and set against HSE06's band edges", "program": "VASP 6.6.1, with our DFT code for the band edges and the permittivity, and pydefect 0.10.1 for the correction", "known_error": "This sort of defect wasn't checked systematically, but donors' levels deeper than 0.1 eV were 0.4 eV from measured ones on average, and anion vacancies' 0.6 eV, and localised holes were up to 0.8 eV too deep; formation energies were 0.5 eV off for Schottky and Frenkel pairs, nearly all in halides, and a like calculation of neutral oxygen vacancies was 0.8 eV off."}, "notes": ["Charges from +1 to −1 were calculated, in a supercell of 84 atoms whose images lie 9.5 Å apart. There, at one mean-value k-point, away from Γ, VASP relaxed eight defect structures with PBEsol, and then, with r²SCAN, the best at each charge that the defect held. A relaxation stops, often at its first step in the second functional, once it is predicted to gain under 4 meV more in the first or 8 meV in the second, and that gain is counted. One that runs out of steps may have up to 50 meV left. The size correction (after Kumagai and Oba) uses a static permittivity of 10.4 to 16.7 by axis.", "In such a compound of V, HSE06's gap may be too wide as well as too narrow, and the levels' depths err with it. The edges' error also passes into the formation energies of charged states, and of those with a shallow or localised carrier.", "The remaining notes are on the crystal's structure and ground state.", "r²SCAN puts Cu's and Ag's filled d levels too high, so such a compound's gap is typically 0.8 to 1.5 eV too narrow, and can close."], "caution": "Some of these results are doubtful; see the notes after them.", "values": {"host_band_gap_eV": 4.42, "stable_charges": [0, -1], "further_charges_may_be_stable": true, "transition_levels": [{"charges": "0/-1", "above_valence_band_eV": 0.93, "below_conduction_band_eV": 3.49, "kind": "hole localised at the defect"}], "formation_energy_with_fermi_level_at_valence_band_top_eV": {"+1": 2.17, "0": 1.21, "-1": 2.14}, "formation_energy_with_fermi_level_in_mid_gap_eV": -0.07, "growth_for_these_energies": {"chemical_potentials_from_elements_at_0_K_eV": {"Ag": 0.0}, "in_equilibrium_with": ["elemental Ag", "solid Ba₂V₂O₇ from the Materials Project", "solid Mg₂V₂O₇ from the Materials Project"]}, "unpaired_electrons": {"0": 1, "-1": 0}, "capture_of_a_carrier": {"charge_before": 0, "captures": "electron", "zero_phonon_line_eV": 3.49, "relaxation_energy_eV": 1.09, "mean_phonon_energy_meV": 51, "huang_rhys_factor": 21.5, "classical_barrier_to_nonradiative_capture_eV": 1.33, "emission_peak_if_radiative_eV": 2.4, "emission_width_at_300_K_eV": 0.64}}, "structure": {"cell": {"a": 5.509, "c": 7.215}, "sites": [["Ag", "2d", "1/3", "2/3", 0.3175], ["Ba", "1a", 0, 0, 0], ["Mg", "1b", 0, 0, 0.5], ["V", "2d", "1/3", "2/3", 0.7489], ["O", "2d", "1/3", "2/3", 0.9815], ["O", "6g", 0.0897, 0.3331, 0.6757]], "relaxed_in": "r²SCAN", "starting_structure": "a calculated one from the Materials Cloud three-dimensional crystals database, as copied in the data set Massive Atomic Diversity"}, "ground_state": {"method": "r²SCAN", "program": "our DFT code", "energy_above_hull_meV_per_atom": 0, "magnetic_order": "none"}, "notes_on_the_results": {"notes": ["Aligned by the mean electrostatic potential, HSE06's valence-band top lies 0.80 eV below r²SCAN's, and its conduction-band bottom 0.43 eV above r²SCAN's, whose gap is 3.20 eV with the supercell's settings. Unless it is said below, a deep level stays put while those edges move, so its depth changes by that edge's shift.", "At the level (0/−1) the hole is localised on a single Ag (one with 4 O neighbours). Its energy is taken from the orbital that it empties, in the distorted cell with that orbital filled, since r²SCAN would spread it out, and moves with the valence-band top from r²SCAN to HSE06. It isn't known whether the defect can turn positive, since no starting structure put a second hole into the first one's distortion.", "At a charge of −1, its 4 nearest O (at first 2.33 to 2.42 Å away) move about 0.1 Å outwards. At a charge of 0 the defect has the localised hole. 57% of its orbital is on one Ag, with 26% in all on three O nearby. The Ag's 4 bonds to O, of 2.34 to 2.40 Å, change by between −0.17 and +0.08 Å. The Ag moves 0.34 Å relative to those neighbours.", "By these energies the crystal can't form from O₂ at 1000 K and 1 bar (−1.10 eV for O), so the growth that needs the least of that gas is taken, whether or not it is the best.", "At a charge of 0 the defect can capture an electron from the conduction-band bottom, which frees 3.49 eV. The atoms then move, by 5.6 amu^½ Å in mass-weighted distance, and give 1.09 eV to phonons, so the emission peaks at 2.40 eV. Of that relaxation, 0.29 eV is the correction for the cell's size, mostly for the ions' polarisation beyond it. The motion and its forces are only those within the cell. By the forces that set off that motion, the phonons' mean energy is 51 meV, and so the Huang–Rhys factor is 21. That makes the band 0.55 eV wide at half its height in the cold, and 0.64 eV at 300 K. The two states' parabolas cross 1.3 eV up, which is the classical barrier to capture without light. Any error in HSE06's gap passes into these energies. Stiff modes rule the phonons' mean energy, so the Huang–Rhys factor is a lower bound. The electron is taken from its band's edge, though by this method it first traps itself in this crystal, by 0.70 eV, which would lower the zero-phonon line by as much. In our tests in GaN, this method's emission peaks were 0.15 to 0.9 eV too low.", "By this method a hole also traps itself in the perfect crystal, by 0.67 eV, so no more than the rest of its depth binds it to the defect.", "With the Fermi level less than 2.29 eV below the conduction-band bottom its energy is below zero, so it would form until it had pushed the Fermi level back."]}, "run_times": {"this_property": ["Our DFT code, r²SCAN single point (14 atoms, 4×4×4 k-mesh): 8 s on 4 vCPUs (AMD EPYC).", "Our DFT code, HSE06 single point with band energies (14 atoms, 24 k-points, bands at 2 k-points): 29 s on 16 vCPUs (AMD EPYC).", "Our DFT code, r²SCAN single point with band energies (14 atoms, 108 k-points, bands at 4 k-points): 10 s on 4 vCPUs (AMD EPYC).", "Our DFT code, r²SCAN DFPT Γ-point phonons, permittivity and Born charges with their ground state (14 atoms, 4×4×4 k-mesh, further k-points of its own for the field's response): 22 s on 16 vCPUs (AMD EPYC).", "Our DFT code, r²SCAN DFPT Γ-point phonons with their ground state (14 atoms, 192 k-points): 46 s on 16 vCPUs (AMD EPYC).", "pydefect, finite-size charge corrections, 11 runs: 2 to 3 s each on 4 vCPUs (AMD EPYC), summing to 24 s.", "Its runs, timed or not, include those on the perfect crystal, and any on an element, but not those behind its hull of competing phases."]}}